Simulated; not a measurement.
{"formula": "YOF", "space_group": "R-3m", "property": "point defect", "of": {"defect": "O on F's site"}, "method": {"name": "DD-RSH-CAM supercell at one k-point, with the atoms relaxed from where r²SCAN left them after a search in PBEsol, and corrected for its size, with r²SCAN's changes of energy in a larger supercell of 132 atoms", "program": "VASP 6.6.1, with our DFT code for the band gap and the permittivities, and pydefect 0.10.1 for the correction", "known_error": "This sort of defect wasn't checked systematically, but donors' levels deeper than 0.1 eV were 0.4 eV from measured ones on average, and anion vacancies' 0.2 eV; those tests had no larger supercell and no relaxation in the hybrid."}, "notes": ["Charges from +3 to −1 were calculated, in a supercell of 66 atoms whose images lie 10.0 Å apart. There, at one mean-value k-point, away from Γ, VASP relaxed 23 defect structures with PBEsol, and then, with r²SCAN, the best at each charge that the defect held. A relaxation stops, often at its first step in the second functional, once it is predicted to gain under 4 meV more in the first or 8 meV in the second, and that gain is counted. One that runs out of steps may have up to 50 meV left. The size correction (after Kumagai and Oba) uses a static permittivity of 11.7 to 12.5 by axis.", "The remaining notes are on the crystal's structure and ground state.", "The gap in r²SCAN is typically 20 to 30% too narrow, by our tests."], "caution": "Some of these results are doubtful; see the notes after them.", "values": {"stable_charges": null, "transition_levels": null}, "structure": {"cell": {"a": 3.797, "c": 18.905}, "sites": [["Y", "6c", 0, 0, 0.2415], ["O", "6c", 0, 0, 0.1213], ["F", "6c", 0, 0, 0.3696]], "relaxed_in": "r²SCAN", "starting_structure": "a measured one from the Crystallography Open Database"}, "ground_state": {"method": "r²SCAN", "program": "our DFT code", "energy_above_hull_meV_per_atom": 0, "magnetic_order": "none"}, "notes_on_the_results": {"notes": ["VASP then relaxed the perfect cell and five of the defect's structures in DD-RSH-CAM, on the same lattice. The perfect cell's atoms moved by up to 0.02 Å, which gained 0.03 eV, and the defect's structures were given the same moves beforehand. The valence-band top is the perfect cell's highest level, moved by r²SCAN's step from its k-point to the true top, and the gap of 8.5 eV is DD-RSH-CAM's by our DFT code. DD-RSH-CAM's share of exact exchange falls from 100% at short range to 31% at long range, which is the inverse of the crystal's electronic permittivity, and is half way between at 0.3 Å.", "With r²SCAN, VASP also relaxed the states that are stable or nearly so in a larger supercell, of 132 atoms whose images lie 12.8 Å apart, and corrected them likewise. That changed their energies by +0.01 eV at +2, 0.00 eV at +1, +0.01 eV at 0 and +0.01 eV at −1. DD-RSH-CAM wasn't run in that cell, and its energies at those charges are given the same changes.", "Its levels in DD-RSH-CAM aren't settled, since not every run finished soundly.", "Counting from the valence-band top, the study from r²SCAN's energies, in HSE06's gap of 6.6 eV, has (+2/+1) at 0.67 eV; (+1/−1) at 1.47 eV. That puts (+2/+1) 5.97 eV and (+1/−1) 5.18 eV below HSE06's conduction-band bottom.", "These further numbers aren't settled. By DD-RSH-CAM's own states, at +2, +1, 0 and −1, (+2/+1) lies 1.92 eV above the valence-band top, and (+1/−1) lies 2.91 eV above the valence-band top."]}, "run_times": {"this_property": ["Our DFT code, r²SCAN DFPT permittivity and Born charges with their ground state (6 atoms, 108 k-points, 108-point k-mesh for the density and further k-points of its own for the field's response): 13 s on 4 vCPUs (Intel Xeon Platinum 8375C).", "Our DFT code, RPA@r²SCAN dielectric matrix at one q-point with its ground state (6 atoms, 4 k-points, 706 empty bands, 150 eV screening cutoff): 6 s on 4 vCPUs (Intel Xeon).", "Our DFT code, DD-RSH-CAM single point (6 atoms, 64 k-points): 18 s on 16 vCPUs (AMD EPYC).", "Our DFT code, DD-RSH-CAM's screened stand-in single point with band energies (6 atoms, 64 k-points, bands at 4 k-points): 10 s on 16 vCPUs (AMD EPYC).", "Our DFT code, r²SCAN single point (6 atoms, 108 k-points): 3 s on 4 vCPUs (AMD EPYC).", "Our DFT code, HSE06 single point with band energies (6 atoms, 64 k-points, bands at 4 k-points): 24 s on 16 vCPUs (Intel Xeon).", "Our DFT code, r²SCAN single point with band energies (6 atoms, 256 k-points, bands at 4 k-points): 3 s on 4 vCPUs (AMD EPYC).", "Our DFT code, r²SCAN DFPT Γ-point phonons, permittivity and Born charges with their ground state (6 atoms, 108 k-points, 108-point k-mesh for the density and further k-points of its own for the field's response): 9 s on 4 vCPUs (AMD EPYC).", "pydefect, finite-size charge corrections, 29 runs: 2 s each on 4 vCPUs, summing to 58 s.", "Its runs, timed or not, include those on the perfect crystal, and the semilocal search for the defect's structures."]}}